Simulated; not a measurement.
{"formula": "Pd7SnSb2As2", "space_group": "I4/mmm", "property": "relaxed structure and formation energy", "method": {"name": "r²SCAN", "program": "dft", "known_error": "On compounds other than oxides and halides in our tests, it missed measured formation enthalpies by 0.06 eV per atom and volumes by 1.6% on average. Its competing phases and elements may have used any of our builds. Put on one zero, their energies agreed within 0.13 meV per atom in nine of ten, but about one magnetic run in fifty ended in another state."}, "notes": ["A learned potential took the relaxation's first steps, and DFT finished it. No distortion of lower symmetry was looked for, except any that an order of spins or orbitals brings, so the crystal may be unstable against one.", "The values with spin–orbit coupling rest on a further run, with no atom moved. All the others leave it out.", "The hull is built from a list of measured and predicted phases of these elements, in the same method. Most of those were relaxed by a learned potential and then loosely by DFT, which in a few left the potential's cell as it was.", "In our tests the cohesive energies of 22 transition metals missed by 0.4 eV per atom on average, and a compound carries its elements' errors in proportion.", "The states at the Fermi level are averaged over about 0.1 eV.", "A label such as Pd1 counts that element's sites, in the structure's order.", "Our list of phases has no other structure of this formula, so none was compared.", "r²SCAN puts grey tin, the reference for Sn, about 0.1 eV per atom too far below white tin, the metal (against the real difference in Mehl et al., arXiv:2010.07168). So a metal's formation energy can be about 0.1 eV too high for each Sn atom, as our fit to measured intermetallics also finds, with a wide scatter. That changes its energy above the hull only where elemental Sn is a competing phase."], "structure": {"cell": {"a": 3.907, "c": 30.433}, "sites": [["Pd", "2a", 0, 0, 0], ["Pd", "4e", 0, 0, 0.1986], ["Pd", "8g", 0, 0.5, 0.0691], ["Sn", "2b", 0, 0, 0.5], ["Sb", "4e", 0, 0, 0.2863], ["As", "4e", 0, 0, 0.1178]], "relaxed_in": "r²SCAN", "before_relaxation": {"source": "a calculated one from the Alexandria database", "space_group": "I4/mmm", "cell": {"a": 3.941, "c": 30.666}, "sites": [["Pd", "2a", 0, 0, 0], ["Pd", "4e", 0, 0, 0.1986], ["Pd", "8g", 0, 0.5, 0.0694], ["Sn", "2b", 0, 0, 0.5], ["Sb", "4e", 0, 0, 0.2866], ["As", "4e", 0, 0, 0.1183]]}}, "values": {"formation_energy_eV_per_atom": -0.393, "energy_above_hull_meV_per_atom": 53, "cohesive_energy_eV_per_atom": 3.96, "band_gap_eV": 0.0, "states_at_fermi_level_per_eV_per_atom": 0.3, "unenhanced_sommerfeld_coefficient_mJ_per_K2_per_mol_of_atoms": 0.7, "density_g_per_cm3": 8.99, "volume_Å3_per_atom": 19.35, "magnetic_order": "none", "formation_energy_with_spin_orbit_eV_per_atom": -0.388, "band_gap_with_spin_orbit_eV": 0.0, "states_at_fermi_level_with_spin_orbit_per_eV_per_atom": 0.29, "dimensions_of_bonding": 3, "is_polar": false, "nearest_neighbours_Å": {"Pd–As": 2.45, "Pd–Sb": 2.67, "Pd–Sn": 2.76}, "neighbours": {"Pd1": "4 Sn at 2.76 Å and 8 Pd at 2.87 Å [cuboctahedron]", "Pd2": "1 As at 2.46 Å and 5 Sb (1 at 2.67 and 4 at 2.80 Å)", "Pd3": "2 As at 2.45 Å (106° apart), 6 Pd (4 at 2.76 and 2 at 2.87 Å) and 2 Sn at 2.87 Å", "Sn": "12 Pd (4 at 2.76 and 8 at 2.87 Å) [cuboctahedron]", "Sb": "5 Pd (1 at 2.67 and 4 at 2.80 Å) [square pyramid]", "As": "5 Pd (4 at 2.45 and 1 at 2.46 Å)"}, "shortest_distances_of_other_pairs_Å": {"Sb–Sb": 3.54, "Sn–Sn": 3.91}, "lowest_mixture_of_other_formulas": [{"formula": "Pd5SnAs", "space_group": "P4/mmm", "share_of_atoms": 0.467, "formation_energy_eV_per_atom": -0.48, "structure_is_by_analogy": true}, {"formula": "PdSb", "space_group": "P6_3/mmc", "share_of_atoms": 0.333, "formation_energy_eV_per_atom": -0.429, "structure_is_from": "the Materials Project"}, {"formula": "PdAs2", "space_group": "Pa-3", "share_of_atoms": 0.15, "formation_energy_eV_per_atom": -0.345, "structure_is_from": "the Materials Project"}, {"formula": "Pd2Sn", "space_group": "Pnma", "share_of_atoms": 0.05, "formation_energy_eV_per_atom": -0.528, "structure_is_from": "the Materials Project"}], "energy_above_that_mixture_meV_per_atom": 53}, "notes_on_the_results": {"notes": ["The formation energy is relative to fcc Pd (ferromagnetic in r²SCAN, unlike the real metal; the moments lower that metal by about 10 meV per Pd atom), grey Sn, rhombohedral Sb and black As (not its usual form).", "No lower state came from starting with parallel spins."]}, "run_times": {"relaxation_and_ground_state": ["The learned potential PET-MAD, first guess at the structure, which DFT may not use (12 atoms): 19 s on 4 vCPUs (AMD EPYC).", "r²SCAN single point, 5 runs (12 atoms): from 8 s (243 k-points, light settings) to 19 s (243 k-points, spin-polarised, light settings) on 4 vCPUs (AMD EPYC), summing to 65 s.", "r²SCAN relaxation (12 atoms, 200 k-points, 5 steps): 17 s on 16 vCPUs (Intel Xeon).", "r²SCAN single point with band energies (12 atoms, 200 k-points, bands at 119 k-points): 25 s on 16 vCPUs (Intel Xeon).", "r²SCAN single point with density of states (12 atoms, 81 k-points, 648-point k-mesh for the density of states): 13 s on 4 vCPUs (AMD EPYC).", "r²SCAN+SOC single point with density of states (12 atoms, 81 k-points, 648-point k-mesh for the density of states): 35 s on 16 vCPUs (Intel Xeon).", "Together these used 27 vCPU-minutes."]}}